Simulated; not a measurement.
{"formula": "SnTe", "space_group": "Fm-3m", "property": "the optical frequencies, with the atoms that move in each", "method": {"name": "lattice dynamics at Γ, starting from the crystal as relaxed in LAK", "program": "VASP 6.6.1", "run_in": "LAK", "as_run": ["VASP calculated the vibrations at Γ from displacements in LAK, for the relaxed crystal."], "by_quantity": ["highest phonon at Γ without LO–TO splitting: LAK; negative for an imaginary frequency, so the structure is unstable in this method"], "in_general": "The harmonic frequencies at the zone centre of the primitive cell are calculated in the ground state's own method and magnetic order, for a metal or an insulator. They leave out the longitudinal shift, anharmonicity and the rest of the zone, so they can't show that a crystal is stable. Against 15 or more crystals' measurements, r²SCAN's and HSE06's highest frequency was typically 2 or 3% off, more if soft. Our DFT code gives the force constants, or VASP the forces on displaced atoms, from which our own scripts take them. The scripts impose the crystal's symmetry and the acoustic sum rule, and find the modes.", "caveats": ["An imaginary frequency means that in LAK the crystal would distort along that vibration."]}, "notes": ["VASP calculated the vibrations at Γ from displacements in LAK, for the relaxed crystal."], "caution": "Some of these results are doubtful; see the notes after them.", "values": {"lowest_optical_vibration_at_Γ_in_cm⁻¹": -104, "highest_vibration_at_Γ_without_the_longitudinal_shift_in_cm⁻¹": -104}, "structure": {"cell": {"a": 6.537}, "sites": [["Sn", "4a", 0, 0, 0], ["Te", "4b", 0.5, 0.5, 0.5]], "relaxed_in": "LAK", "starting_structure": "a measured one from the Crystallography Open Database"}, "notes_on_the_results": {"notes": ["Optical vibrations at Γ in cm⁻¹: 104i (×3). Its kinetic energy is 52% Sn and 48% Te. In a polar crystal these are the transverse frequencies.", "An imaginary frequency means that in LAK the crystal would distort along that vibration. Moving the atoms along the vibration at 104i cm⁻¹ would lower the space group to I4mm, R3m or Imm2, or further, depending on how its components are combined.", "With an imaginary vibration, no element's frequency in step with its copies is given, nor the root mean square of all."]}, "run_times": {"this_calculation": ["VASP, LAK forces in one displaced cell for Γ phonons, 4 runs (2 atoms, 8×8×8 k-mesh): 55 s to 2.4 min each on 16 vCPUs (AMD EPYC), summing to 5.7 min."]}}